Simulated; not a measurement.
{"formula": "CaCo2Si3", "space_group": "Cmcm", "property": "Bader charges", "method": {"name": "r²SCAN, with Bader's analysis of the density", "program": "our DFT code", "known_error": "In our tests on over 100 crystals, our DFT code's and VASP's mean charges of an element differed by 0.01 e in the median, and by about 0.3 e at most, in perchlorates, where our DFT code's match a calculation with all the electrons."}, "notes": ["Sites are numbered by element in the order of the structure's list, and are given only where an element's atoms differ by 0.05 e or more.", "A Bader charge is not an oxidation state: in a salt it's usually smaller, and in an alloy it also counts how the atoms share the space.", "Our own script averages the atoms' charges, and gives any maximum of the density on a bond between two like atoms of a non-metal or metalloid to those atoms.", "Electrons between the atoms, as in an electride, count as an atom's unless the density has a maximum there.", "The remaining notes are on the crystal's structure and ground state.", "r²SCAN puts the magnetic metals Cr, Fe and Co too low in energy beside many of their compounds, so one that has been made can seem unstable, most of all where that element is among its competing phases."], "values": {"mean_charges_e": {"Ca": 1.34, "Co": -0.7, "Si": 0.02}, "charges_of_unlike_sites_e": {"Si1": 0.13, "Si2": -0.04}, "mean_basin_volumes_Å3": {"Ca": 13.1, "Co": 13.3, "Si": 15.2}}, "structure": {"cell": {"a": 9.526, "b": 7.202, "c": 4.972}, "sites": [["Ca", "4c", 0, 0.1562, 0.25], ["Co", "8e", 0.3045, 0, 0], ["Si", "4c", 0, 0.5716, 0.25], ["Si", "8g", 0.1956, 0.7811, 0.25]], "relaxed_in": "r²SCAN", "starting_structure": "a calculated one from the Alexandria database"}, "ground_state": {"method": "r²SCAN", "program": "our DFT code", "energy_above_hull_meV_per_atom": 9, "magnetic_order": "none"}, "run_times": {"this_property": ["Our DFT code, r²SCAN single point with Bader charges (12 atoms, 490 k-points): 47 s on 4 vCPUs (AMD EPYC)."]}}